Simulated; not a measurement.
{"formula": "Na3CuSe2", "space_group": "R-3c", "property": "relaxed structure and formation energy", "method": {"name": "r²SCAN+rVV10", "program": "dft"}, "notes": ["A learned potential took the relaxation's first steps, and DFT finished it. No distortion of lower symmetry was looked for, except any that an order of spins or orbitals brings, so the crystal may be unstable against one.", "The hull is built from a list of measured and predicted phases of these elements, in the same method. Most of those were relaxed by a learned potential and then loosely by DFT, which in a few left the potential's cell as it was.", "In our tests the cohesive energies of 22 transition metals missed by 0.4 eV per atom on average, and a compound carries its elements' errors in proportion.", "The formation energy is relative to bcc Na, fcc Cu and trigonal Se.", "Our list of phases has no other structure of this formula, so none was compared.", "r²SCAN+rVV10 puts Cu's and Ag's filled d levels too high, so such a compound's gap is typically 0.6 to 1.1 eV too narrow, and can close."], "structure": {"cell": {"a": 7.78, "c": 16.779}, "sites": [["Na", "18e", 0.2836, 0, 0.25], ["Cu", "6b", 0, 0, 0], ["Se", "12c", 0, 0, 0.1331]], "relaxed_in": "r²SCAN+rVV10", "before_relaxation": {"source": "a calculated one from the Alexandria database", "space_group": "R-3c", "cell": {"a": 7.937, "c": 16.927}, "sites": [["Na", "18e", 0.2853, 0, 0.25], ["Cu", "6b", 0, 0, 0], ["Se", "12c", 0, 0, 0.1335]]}}, "values": {"formation_energy_eV_per_atom": -0.958, "energy_above_hull_meV_per_atom": 42, "cohesive_energy_eV_per_atom": 3.11, "band_gap_eV": 2.25, "gap_is_direct": false, "least_direct_gap_eV": 2.73, "density_g_per_cm3": 3.29, "volume_Å3_per_atom": 24.43, "magnetic_order": "none", "dimensions_of_bonding": 3, "is_polar": false, "nearest_neighbours_Å": {"Cu–Se": 2.23, "Na–Se": 2.93}, "neighbours": {"Na": "4 Se (2 at 2.93 and 2 at 2.95 Å) [NaSe₄, with angles of 83, 104, 110 and 128°]", "Cu": "2 Se at 2.23 Å (180° apart)", "Se": "1 Cu at 2.23 Å and 6 Na (3 at 2.93 and 3 at 2.95 Å)"}, "shortest_distances_of_other_pairs_Å": {"Na–Cu": 3.14, "Na–Na": 3.62}, "lowest_mixture_of_other_formulas": [{"formula": "Na2Se", "space_group": "Fm-3m", "share_of_atoms": 0.6, "formation_energy_eV_per_atom": -1.253, "structure_is_from": "the Materials Project"}, {"formula": "Na3Cu4Se4", "space_group": "Pbam", "share_of_atoms": 0.367, "formation_energy_eV_per_atom": -0.678, "structure_is_by_analogy": true}, {"formula": "Cu", "share_of_atoms": 0.033}], "energy_above_that_mixture_meV_per_atom": 42}, "notes_on_the_results": {"notes": ["Through its 4 Se, Na shares edges with 4 Na, and corners with 12 Na (Na–Se–Na 85 to 154°). That count leaves out Cu.", "The relaxed crystal is itself among the listed phases, one from Alexandria.", "No moments survive from a start with parallel spins.", "The band gap is indirect, from the zone-boundary point k = (0, 0.5, 1) to Γ. The least direct gap lies at Γ. Here k is in the reciprocal axes of the conventional cell."], "on_the_method": {"known_error": "On compounds with a large volume per atom in our tests, it missed measured formation enthalpies by 0.06 eV per atom and volumes by 1.7% on average. Its competing phases and elements may have used any of our builds. Put on one zero, their energies agreed within 0.13 meV per atom in nine of ten, but about one magnetic run in fifty ended in another state."}}, "run_times": {"relaxation_and_ground_state": ["The learned potential PET-MAD, first guess at the structure, which DFT may not use (12 atoms): 12 s on 4 vCPUs (AMD EPYC).", "r²SCAN+rVV10 single point, 2 runs (12 atoms): 7 s (175 k-points) and 8 s (50 k-points, spin-polarised) on 4 vCPUs (AMD EPYC).", "r²SCAN+rVV10 relaxation (12 atoms, 50 k-points, 5 steps): 8 s on 16 vCPUs (Intel Xeon).", "r²SCAN+rVV10 single point with band energies (12 atoms, 50 k-points, bands at 50 k-points): 7 s on 16 vCPUs (Intel Xeon).", "r²SCAN+rVV10 single point with band energies (12 atoms, 50 k-points, bands at 21 k-points): 7 s on 4 vCPUs (AMD EPYC).", "Together these used 6.3 vCPU-minutes."]}}